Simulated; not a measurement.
{"series": "on α-cristobalite SiO₂(101) with 4.9 single silanols per nm²: first ZrCl₄ binds at O–H and loses Cl as HCl; then H₂O replaces the grafted group's Cl with OH, releasing HCl (three times); and in this step M(NMe₂)₄ binds at the grafted group's O–H and loses NMe₂ as HNMe₂", "what_changes": "the central atom M", "about": "These values are gathered from the members' own records, and the series may have further members that aren't given here. A pair of members is compared in the methods that have both. The methods disagree on it if two put it in opposite orders, each by more than any stated margin, and it's otherwise too close to tell if one is within that margin. Signs are counted likewise. A percentage is null where the mean size is within the margin. Agreement between methods doesn't show that they're right.", "quantities": [{"quantity": "the barrier from the lowest earlier minimum on the surface to the saddle, in eV", "methods_and_checks": ["Plane-wave PAW DFT on slabs in VASP 6.6.1, with no zero-point terms. A learned potential proposed the structures, r²SCAN+rVV10 converged them, and any other method is a single point on those. This sort of step missed our check against measurements. Against 4 measured apparent activation energies, of silanes with silica's OH and of water with Al–CH₃, with zero-point terms added, r²SCAN+rVV10 was off by 0.27 eV on average (31% of their mean size), and too low in 2. On the same structures the error was 0.26 eV (30%) in HSE06-D3(BJ), 0.28 eV (33%) in rev-vdW-DF2, 0.48 eV (56%) in RPBE. Of 5 differences over 0.3 eV between those cases, r²SCAN+rVV10 had the right sign in 3, and was off by 0.45 eV (55%) on average. One reference was measured in supercritical CO₂, and one is our slope through two measured rates. No barrier of a metal precursor, or on a nitride, was checked. As a rough test of energies, one molecule's ligand exchanges in r²SCAN+rVV10 released this share of a whole cycle's measured heat, which includes the film's condensation: 72% for Al₂O₃. These checks, and any counts of repeated searches, are from calculations in our DFT code, another code. On our DFT code's structures for 81 cases, VASP's barriers and energies differed from that code's by a mean 0.016 eV in r²SCAN+rVV10 (1.4% of their mean size), by 0.009 eV or less in HSE06-D3(BJ) and RPBE (under 1%), and by 0.031 eV in rev-vdW-DF2 (3%). In the 38 quickest of 64 cases that were repeated whole, r²SCAN+rVV10's values differed by a median 0.013 eV (1%). But three of those searches ended with another path or site, and had values up to fourfold, or 1.5 eV, apart. RPBE has no dispersion term, so can put a state that dispersion binds, as it does a large adsorbed molecule, far too high. The methods' agreement is therefore also counted without it."], "members": [{"member": "Sn", "note": "Its own record lists a doubt. In such a lowest product the bridging O usually keeps an H, and the graft can gain a further bond to the surface, which the value includes.", "r²SCAN+rVV10": 0.03, "HSE06-D3(BJ)": 0.08, "rev-vdW-DF2": 0.02, "RPBE": 0.05}, {"member": "Zr", "note": "Its own record lists a doubt. Its largest rise ends at a product far above its lowest. In such a lowest product the bridging O usually keeps an H, and the graft can gain a further bond to the surface, which the value includes.", "r²SCAN+rVV10": 0.14, "HSE06-D3(BJ)": 0.13, "rev-vdW-DF2": 0.09, "RPBE": 0.05}], "agreement": {"margin": 0.03, "all methods but RPBE": {"on_each_member's_sign": {"agree": 1, "disagree": 0, "too_close_to_tell": 1}, "on_each_pair's_order": {"agree": 1, "disagree": 0}}, "all methods": {"on_each_member's_sign": {"agree": 1, "disagree": 0, "too_close_to_tell": 1}, "on_each_pair's_order": {"agree": 0, "disagree": 0, "too_close_to_tell": 1}}, "HSE06-D3(BJ) against r²SCAN+rVV10": {"on_each_member's_sign": {"agree": 1, "disagree": 0, "too_close_to_tell": 1}, "on_each_pair's_order": {"agree": 1, "disagree": 0}, "mean_difference": 0.02, "mean_absolute_difference_as_percent_of_the_mean_size": 35.3, "mean_absolute_difference_in_changes_between_members_as_percent_of_their_mean_size": 54.5}, "rev-vdW-DF2 against r²SCAN+rVV10": {"on_each_member's_sign": {"agree": 1, "disagree": 0, "too_close_to_tell": 1}, "on_each_pair's_order": {"agree": 1, "disagree": 0}, "mean_difference": -0.03, "mean_absolute_difference_as_percent_of_the_mean_size": 35.3, "mean_absolute_difference_in_changes_between_members_as_percent_of_their_mean_size": 36.4}, "RPBE against r²SCAN+rVV10": {"on_each_member's_sign": {"agree": 1, "disagree": 0, "too_close_to_tell": 1}, "on_each_pair's_order": {"agree": 0, "disagree": 0, "too_close_to_tell": 1}, "mean_difference": -0.035, "mean_absolute_difference_as_percent_of_the_mean_size": 64.7, "mean_absolute_difference_in_changes_between_members_as_percent_of_their_mean_size": 100.0}}}, {"quantity": "the largest rise on the whole way from the reactants to the products, any desorption included, in eV", "methods_and_checks": ["Plane-wave PAW DFT on slabs in VASP 6.6.1, with no zero-point terms. A learned potential proposed the structures, r²SCAN+rVV10 converged them, and any other method is a single point on those. This sort of step missed our check against measurements. Against 4 measured apparent activation energies, of silanes with silica's OH and of water with Al–CH₃, with zero-point terms added, r²SCAN+rVV10 was off by 0.27 eV on average (31% of their mean size), and too low in 2. On the same structures the error was 0.26 eV (30%) in HSE06-D3(BJ), 0.28 eV (33%) in rev-vdW-DF2, 0.48 eV (56%) in RPBE. Of 5 differences over 0.3 eV between those cases, r²SCAN+rVV10 had the right sign in 3, and was off by 0.45 eV (55%) on average. One reference was measured in supercritical CO₂, and one is our slope through two measured rates. No barrier of a metal precursor, or on a nitride, was checked. As a rough test of energies, one molecule's ligand exchanges in r²SCAN+rVV10 released this share of a whole cycle's measured heat, which includes the film's condensation: 72% for Al₂O₃. These checks, and any counts of repeated searches, are from calculations in our DFT code, another code. On our DFT code's structures for 81 cases, VASP's barriers and energies differed from that code's by a mean 0.016 eV in r²SCAN+rVV10 (1.4% of their mean size), by 0.009 eV or less in HSE06-D3(BJ) and RPBE (under 1%), and by 0.031 eV in rev-vdW-DF2 (3%). In the 38 quickest of 64 cases that were repeated whole, r²SCAN+rVV10's values differed by a median 0.013 eV (1%). But three of those searches ended with another path or site, and had values up to fourfold, or 1.5 eV, apart. RPBE has no dispersion term, so can put a state that dispersion binds, as it does a large adsorbed molecule, far too high. The methods' agreement is therefore also counted without it."], "members": [{"member": "Sn", "note": "Its own record lists a doubt. In such a lowest product the bridging O usually keeps an H, and the graft can gain a further bond to the surface, which the value includes.", "r²SCAN+rVV10": 1.2, "HSE06-D3(BJ)": 1.09, "rev-vdW-DF2": 1.06, "RPBE": 0.26}, {"member": "Zr", "note": "Its own record lists a doubt. Its largest rise ends at a product far above its lowest. In such a lowest product the bridging O usually keeps an H, and the graft can gain a further bond to the surface, which the value includes.", "r²SCAN+rVV10": 1.39, "HSE06-D3(BJ)": 1.34, "rev-vdW-DF2": 1.28, "RPBE": 0.24}], "agreement": {"margin": 0.03, "all methods but RPBE": {"on_each_member's_sign": {"agree": 2, "disagree": 0}, "on_each_pair's_order": {"agree": 1, "disagree": 0}}, "all methods": {"on_each_member's_sign": {"agree": 2, "disagree": 0}, "on_each_pair's_order": {"agree": 0, "disagree": 0, "too_close_to_tell": 1}}, "HSE06-D3(BJ) against r²SCAN+rVV10": {"on_each_member's_sign": {"agree": 2, "disagree": 0}, "on_each_pair's_order": {"agree": 1, "disagree": 0}, "mean_difference": -0.08, "mean_absolute_difference_as_percent_of_the_mean_size": 6.2, "mean_absolute_difference_in_changes_between_members_as_percent_of_their_mean_size": 31.6}, "rev-vdW-DF2 against r²SCAN+rVV10": {"on_each_member's_sign": {"agree": 2, "disagree": 0}, "on_each_pair's_order": {"agree": 1, "disagree": 0}, "mean_difference": -0.125, "mean_absolute_difference_as_percent_of_the_mean_size": 9.7, "mean_absolute_difference_in_changes_between_members_as_percent_of_their_mean_size": 15.8}, "RPBE against r²SCAN+rVV10": {"on_each_member's_sign": {"agree": 2, "disagree": 0}, "on_each_pair's_order": {"agree": 0, "disagree": 0, "too_close_to_tell": 1}, "mean_difference": -1.04, "mean_absolute_difference_as_percent_of_the_mean_size": 80.7, "mean_absolute_difference_in_changes_between_members_as_percent_of_their_mean_size": 110.5}}}, {"quantity": "the saddle's energy from the gas, in eV", "methods_and_checks": ["Plane-wave PAW DFT on slabs in VASP 6.6.1, with no zero-point terms. A learned potential proposed the structures, r²SCAN+rVV10 converged them, and any other method is a single point on those. This sort of step missed our check against measurements. Against 4 measured apparent activation energies, of silanes with silica's OH and of water with Al–CH₃, with zero-point terms added, r²SCAN+rVV10 was off by 0.27 eV on average (31% of their mean size), and too low in 2. On the same structures the error was 0.26 eV (30%) in HSE06-D3(BJ), 0.28 eV (33%) in rev-vdW-DF2, 0.48 eV (56%) in RPBE. Of 5 differences over 0.3 eV between those cases, r²SCAN+rVV10 had the right sign in 3, and was off by 0.45 eV (55%) on average. One reference was measured in supercritical CO₂, and one is our slope through two measured rates. No barrier of a metal precursor, or on a nitride, was checked. As a rough test of energies, one molecule's ligand exchanges in r²SCAN+rVV10 released this share of a whole cycle's measured heat, which includes the film's condensation: 72% for Al₂O₃. These checks, and any counts of repeated searches, are from calculations in our DFT code, another code. On our DFT code's structures for 81 cases, VASP's barriers and energies differed from that code's by a mean 0.016 eV in r²SCAN+rVV10 (1.4% of their mean size), by 0.009 eV or less in HSE06-D3(BJ) and RPBE (under 1%), and by 0.031 eV in rev-vdW-DF2 (3%). In the 38 quickest of 64 cases that were repeated whole, r²SCAN+rVV10's values differed by a median 0.013 eV (1%). But three of those searches ended with another path or site, and had values up to fourfold, or 1.5 eV, apart. RPBE has no dispersion term, so can put a state that dispersion binds, as it does a large adsorbed molecule, far too high. The methods' agreement is therefore also counted without it."], "members": [{"member": "Sn", "note": "Its own record lists a doubt. In such a lowest product the bridging O usually keeps an H, and the graft can gain a further bond to the surface, which the value includes.", "r²SCAN+rVV10": -1.66, "HSE06-D3(BJ)": -1.45, "rev-vdW-DF2": -1.49, "RPBE": 0.12}, {"member": "Zr", "note": "Its own record lists a doubt. Its largest rise ends at a product far above its lowest. In such a lowest product the bridging O usually keeps an H, and the graft can gain a further bond to the surface, which the value includes.", "r²SCAN+rVV10": -2.02, "HSE06-D3(BJ)": -1.87, "rev-vdW-DF2": -1.76, "RPBE": 0.23}], "agreement": {"margin": 0.03, "all methods but RPBE": {"on_each_member's_sign": {"agree": 2, "disagree": 0}, "on_each_pair's_order": {"agree": 1, "disagree": 0}}, "all methods": {"on_each_member's_sign": {"agree": 0, "disagree": 2}, "on_each_pair's_order": {"agree": 0, "disagree": 1}}, "HSE06-D3(BJ) against r²SCAN+rVV10": {"on_each_member's_sign": {"agree": 2, "disagree": 0}, "on_each_pair's_order": {"agree": 1, "disagree": 0}, "mean_difference": 0.18, "mean_absolute_difference_as_percent_of_the_mean_size": 9.8, "mean_absolute_difference_in_changes_between_members_as_percent_of_their_mean_size": 16.7}, "rev-vdW-DF2 against r²SCAN+rVV10": {"on_each_member's_sign": {"agree": 2, "disagree": 0}, "on_each_pair's_order": {"agree": 1, "disagree": 0}, "mean_difference": 0.215, "mean_absolute_difference_as_percent_of_the_mean_size": 11.7, "mean_absolute_difference_in_changes_between_members_as_percent_of_their_mean_size": 25.0}, "RPBE against r²SCAN+rVV10": {"on_each_member's_sign": {"agree": 0, "disagree": 2}, "on_each_pair's_order": {"agree": 0, "disagree": 1}, "mean_difference": 2.01, "mean_absolute_difference_as_percent_of_the_mean_size": 109.5, "mean_absolute_difference_in_changes_between_members_as_percent_of_their_mean_size": 130.6}}}, {"quantity": "the adsorption energy, in eV", "methods_and_checks": ["Plane-wave PAW DFT on slabs in VASP 6.6.1, with no zero-point terms. A learned potential proposed the structures, r²SCAN+rVV10 converged them, and any other method is a single point on those. This sort of step missed our check against measurements. Against 4 measured apparent activation energies, of silanes with silica's OH and of water with Al–CH₃, with zero-point terms added, r²SCAN+rVV10 was off by 0.27 eV on average (31% of their mean size), and too low in 2. On the same structures the error was 0.26 eV (30%) in HSE06-D3(BJ), 0.28 eV (33%) in rev-vdW-DF2, 0.48 eV (56%) in RPBE. Of 5 differences over 0.3 eV between those cases, r²SCAN+rVV10 had the right sign in 3, and was off by 0.45 eV (55%) on average. One reference was measured in supercritical CO₂, and one is our slope through two measured rates. No barrier of a metal precursor, or on a nitride, was checked. As a rough test of energies, one molecule's ligand exchanges in r²SCAN+rVV10 released this share of a whole cycle's measured heat, which includes the film's condensation: 72% for Al₂O₃. These checks, and any counts of repeated searches, are from calculations in our DFT code, another code. On our DFT code's structures for 81 cases, VASP's barriers and energies differed from that code's by a mean 0.016 eV in r²SCAN+rVV10 (1.4% of their mean size), by 0.009 eV or less in HSE06-D3(BJ) and RPBE (under 1%), and by 0.031 eV in rev-vdW-DF2 (3%). In the 38 quickest of 64 cases that were repeated whole, r²SCAN+rVV10's values differed by a median 0.013 eV (1%). But three of those searches ended with another path or site, and had values up to fourfold, or 1.5 eV, apart. RPBE has no dispersion term, so can put a state that dispersion binds, as it does a large adsorbed molecule, far too high. The methods' agreement is therefore also counted without it."], "members": [{"member": "Sn", "note": "Its own record lists a doubt. In such a lowest product the bridging O usually keeps an H, and the graft can gain a further bond to the surface, which the value includes.", "r²SCAN+rVV10": -1.69, "HSE06-D3(BJ)": -1.53, "rev-vdW-DF2": -1.5, "RPBE": 0.06}, {"member": "Zr", "note": "Its own record lists a doubt. Its largest rise ends at a product far above its lowest. In such a lowest product the bridging O usually keeps an H, and the graft can gain a further bond to the surface, which the value includes.", "r²SCAN+rVV10": -2.16, "HSE06-D3(BJ)": -2.0, "rev-vdW-DF2": -1.84, "RPBE": 0.19}], "agreement": {"margin": 0.03, "all methods but RPBE": {"on_each_member's_sign": {"agree": 2, "disagree": 0}, "on_each_pair's_order": {"agree": 1, "disagree": 0}}, "all methods": {"on_each_member's_sign": {"agree": 0, "disagree": 2}, "on_each_pair's_order": {"agree": 0, "disagree": 1}}, "HSE06-D3(BJ) against r²SCAN+rVV10": {"on_each_member's_sign": {"agree": 2, "disagree": 0}, "on_each_pair's_order": {"agree": 1, "disagree": 0}, "mean_difference": 0.16, "mean_absolute_difference_as_percent_of_the_mean_size": 8.3, "mean_absolute_difference_in_changes_between_members_as_percent_of_their_mean_size": 0.0}, "rev-vdW-DF2 against r²SCAN+rVV10": {"on_each_member's_sign": {"agree": 2, "disagree": 0}, "on_each_pair's_order": {"agree": 1, "disagree": 0}, "mean_difference": 0.255, "mean_absolute_difference_as_percent_of_the_mean_size": 13.2, "mean_absolute_difference_in_changes_between_members_as_percent_of_their_mean_size": 27.7}, "RPBE against r²SCAN+rVV10": {"on_each_member's_sign": {"agree": 0, "disagree": 2}, "on_each_pair's_order": {"agree": 0, "disagree": 1}, "mean_difference": 2.05, "mean_absolute_difference_as_percent_of_the_mean_size": 106.5, "mean_absolute_difference_in_changes_between_members_as_percent_of_their_mean_size": 127.7}}}, {"quantity": "the reaction energy, in eV", "methods_and_checks": ["Plane-wave PAW DFT on slabs in VASP 6.6.1, with no zero-point terms. A learned potential proposed the structures, r²SCAN+rVV10 converged them, and any other method is a single point on those. This sort of step missed our check against measurements. Against 4 measured apparent activation energies, of silanes with silica's OH and of water with Al–CH₃, with zero-point terms added, r²SCAN+rVV10 was off by 0.27 eV on average (31% of their mean size), and too low in 2. On the same structures the error was 0.26 eV (30%) in HSE06-D3(BJ), 0.28 eV (33%) in rev-vdW-DF2, 0.48 eV (56%) in RPBE. Of 5 differences over 0.3 eV between those cases, r²SCAN+rVV10 had the right sign in 3, and was off by 0.45 eV (55%) on average. One reference was measured in supercritical CO₂, and one is our slope through two measured rates. No barrier of a metal precursor, or on a nitride, was checked. As a rough test of energies, one molecule's ligand exchanges in r²SCAN+rVV10 released this share of a whole cycle's measured heat, which includes the film's condensation: 72% for Al₂O₃. These checks, and any counts of repeated searches, are from calculations in our DFT code, another code. On our DFT code's structures for 81 cases, VASP's barriers and energies differed from that code's by a mean 0.016 eV in r²SCAN+rVV10 (1.4% of their mean size), by 0.009 eV or less in HSE06-D3(BJ) and RPBE (under 1%), and by 0.031 eV in rev-vdW-DF2 (3%). In the 38 quickest of 64 cases that were repeated whole, r²SCAN+rVV10's values differed by a median 0.013 eV (1%). But three of those searches ended with another path or site, and had values up to fourfold, or 1.5 eV, apart. RPBE has no dispersion term, so can put a state that dispersion binds, as it does a large adsorbed molecule, far too high. The methods' agreement is therefore also counted without it."], "members": [{"member": "Sn", "note": "Its own record lists a doubt. In such a lowest product the bridging O usually keeps an H, and the graft can gain a further bond to the surface, which the value includes.", "r²SCAN+rVV10": -1.58, "HSE06-D3(BJ)": -1.5, "rev-vdW-DF2": -1.38, "RPBE": -0.73}, {"member": "Zr", "note": "Its own record lists a doubt. Its largest rise ends at a product far above its lowest. In such a lowest product the bridging O usually keeps an H, and the graft can gain a further bond to the surface, which the value includes.", "r²SCAN+rVV10": -2.35, "HSE06-D3(BJ)": -2.29, "rev-vdW-DF2": -2.07, "RPBE": -0.92}], "agreement": {"margin": 0.03, "all methods but RPBE": {"on_each_member's_sign": {"agree": 2, "disagree": 0}, "on_each_pair's_order": {"agree": 1, "disagree": 0}}, "all methods": {"on_each_member's_sign": {"agree": 2, "disagree": 0}, "on_each_pair's_order": {"agree": 1, "disagree": 0}}, "HSE06-D3(BJ) against r²SCAN+rVV10": {"on_each_member's_sign": {"agree": 2, "disagree": 0}, "on_each_pair's_order": {"agree": 1, "disagree": 0}, "mean_difference": 0.07, "mean_absolute_difference_as_percent_of_the_mean_size": 3.6, "mean_absolute_difference_in_changes_between_members_as_percent_of_their_mean_size": 2.6}, "rev-vdW-DF2 against r²SCAN+rVV10": {"on_each_member's_sign": {"agree": 2, "disagree": 0}, "on_each_pair's_order": {"agree": 1, "disagree": 0}, "mean_difference": 0.24, "mean_absolute_difference_as_percent_of_the_mean_size": 12.2, "mean_absolute_difference_in_changes_between_members_as_percent_of_their_mean_size": 10.4}, "RPBE against r²SCAN+rVV10": {"on_each_member's_sign": {"agree": 2, "disagree": 0}, "on_each_pair's_order": {"agree": 1, "disagree": 0}, "mean_difference": 1.14, "mean_absolute_difference_as_percent_of_the_mean_size": 58.0, "mean_absolute_difference_in_changes_between_members_as_percent_of_their_mean_size": 75.3}}}]}